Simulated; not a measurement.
{"formula": "LaAlTeO6", "space_group": "P-31c", "property": "band gap", "method": {"name": "HSE06, without phonons or spin–orbit coupling, but for the values that name the coupling", "program": "dft"}, "notes": ["HSE06's band edges were sought on its k-mesh, at points where the ground state's bands lie at or near their edges, and where its own levels pointed to a narrower gap. So a place that symmetry doesn't fix is usually taken from those bands, and is only rough.", "The change that spin–orbit coupling makes to the gap is from HSE06 made self-consistent with it.", "Coordinates of k are in the reciprocal axes of the conventional cell."], "structure": {"cell": {"a": 5.069, "c": 10.484}, "sites": [["La", "2b", 0, 0, 0], ["Al", "2c", "1/3", "2/3", 0.25], ["Te", "2d", "2/3", "1/3", 0.25], ["O", "12i", 0.0018, 0.3771, 0.1478]], "relaxed_in": "r²SCAN", "starting_structure": "a calculated one from the Alexandria database"}, "values": {"band_gap_eV": 5.63, "gap_type": "indirect", "valence_top_at": "near k = (0.25, 0, 0)", "conduction_bottom_at": "Γ", "least_direct_gap_eV": 5.81, "least_direct_gap_at": "Γ", "band_gap_with_spin_orbit_eV": 5.63, "least_direct_gap_with_spin_orbit_eV": 5.8}, "ground_state": {"method": "r²SCAN", "program": "dft", "energy_above_hull_meV_per_atom": 0, "band_gap_eV": 4.51, "band_gap_with_spin_orbit_eV": 4.51, "magnetic_order": "none"}, "notes_on_the_results": {"on_the_method": {"known_error": "In our tests on crystals other than halides to which it gave 4 to 6 eV, HSE06 missed 14 measured band gaps by 0.4 eV on average, nearly always too narrow, and 28 edges of absorption by as much, either way."}}, "run_times": {"this_property": ["HSE06 single point with band energies (18 atoms, 32 k-points, bands at 1 k-point): 17 s on 16 vCPUs (AMD EPYC).", "HSE06+SOC single point with band energies (18 atoms, 32 k-points, bands at 1 k-point): 2.6 min on 16 vCPUs (AMD EPYC).", "Together these used 46 vCPU-minutes."]}}